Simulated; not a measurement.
{"formula": "ScMn6P4", "space_group": "P-6m2", "property": "magnetic moments under pressure", "method": {"name": "r²SCAN, from cells of slightly less and more volume with the shape and atoms relaxed, at 0 K", "program": "dft", "known_error": "In our tests of r²SCAN on three strongly magnetic metals, the net moment's fall with pressure was within 12% of the measured one in two of them, but three times too small in YFe₂, and in 29 crystals whose d ln m/d ln V was 1 or more, another meta-GGA found no magnetic order in half, and typically differed by a factor of two in the rest."}, "notes": ["r²SCAN can give V, Cr or Mn moments that are too large, or that the real metal lacks, and may then make it far too soft. In one test, on ten metals in which a third or more of the atoms were of those elements and had at least 1 μB, three bulk moduli were 24 to 43% below the measured ones, and the rest within 18%.", "The remaining notes are on the crystal's structure and ground state.", "r²SCAN can give a metal moments that are too large, or that the real one lacks, and can choose the wrong order."], "caution": "The crystal's structure or ground state is in some doubt; see the notes after the results.", "values": {"log_moment_slope_with_log_volume": 1.35, "hydrostatic_bulk_modulus_GPa": 118}, "structure": {"cell": {"a": 6.955, "c": 3.415}, "sites": [["Sc", "1a", 0, 0, 0], ["Mn", "3j", 0.5341, 0.4659, 0], ["Mn", "3k", 0.203, 0.797, 0.5], ["P", "1c", "1/3", "2/3", 0], ["P", "3k", 0.8215, 0.1785, 0.5]], "relaxed_in": "r²SCAN", "starting_structure": "a calculated one, made by putting other elements into a structure from the Materials Project or the Crystallography Open Database and relaxing it with the learned potential PET-OMat"}, "ground_state": {"method": "r²SCAN", "program": "dft", "energy_above_hull_meV_per_atom": 24, "magnetic_order": "antiferromagnetic"}, "notes_on_the_results": {"notes": ["With 2% less and more volume (steps of 0.02 in ln V), and the shape and atoms relaxed, in the same magnetic order, the pressure changes by +2.51 and −2.22 GPa, which is a bulk modulus of 118 GPa. Each 1% of volume changes a by 0.30% and c by 0.39%.", "The integral of the spin density's size, which is 1.64 μB per atom, changes by −2.71% when squeezed and by +2.70% when stretched, so d ln m/d ln V is 1.35.", "The remaining notes are on the crystal's structure and ground state.", "A non-collinear magnetic order, of which none was calculated, is likely to be lower.", "In its magnetic order, a distortion strains the crystal by up to 0.3% and shifts atoms by up to 0.03 Å, which is averaged out in the structure that is given."]}, "run_times": {"this_property": ["r²SCAN relaxation in a fixed cell, 6 runs (22 atoms, 300 k-points, spin-polarised): from 64 s (2 steps) to 4.3 min (5 steps) on 16 vCPUs, summing to 15 min."]}}